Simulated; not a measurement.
{"material": "amorphous SiO₂/largely crystalline HfO₂ with an oxide layer of 50% Gd and 50% P", "family": "dipole layers between amorphous silica and largely crystalline hafnia", "design": {"dopant": "P", "codopant": "Gd", "share": 50}, "added_cations_1e14_per_cm2": {"Gd": 3.63, "P": 3.63}, "method": "Learned potentials made this structure. NEP89 quenched the two films, and PET-MAD relaxed them, and then, with every mass set to 25 u, melted the middle of the stack at 5000 K, held it at 3200 K for 4.5 ps, cooled it to 1400 K in 9 ps and then to 100 K, and relaxed it. r²SCAN in VASP at 420 eV (PAW, Γ point, dipole correction) then relaxed it for up to 12 steps, towards 0.12 eV/Å. Atoms tagged 0 stayed where the potentials put them, and those tagged 2 moved as one body. A threshold shift is the vacuum step of a blank, which is the same stack with a layer of HfO₂, less this stack's. The learned potential is poor for open 4f shells, so it melted Y in place of Gd, and only the DFT relaxation tells the two apart. There Gd is trivalent, with its 4f electrons held in the core, so their levels are left out of the gap. In trials with P alone, no chain of bonds joined the silica to the hafnia in 3 of 16 cells. The shift of such a cell is that of two separate faces with the oxide between them, and not of a bonded gate stack. Our DFT code has no PAW file of Eu, Gd or Yb with 4f in the core, so VASP calculated these cells. The undoped ones are our DFT code's.", "check_against_measurements": "This method missed its check: for six elements, differences between mean shifts were 0.32 V off, where 0.25 was allowed and predicting no change gives 0.44. That supports a large change's direction, and not its size. The other quantities are unchecked. Measured with Gd alone, in other stacks: about −0.35 V from a cap of unknown dose, though +0.11 V without the gate's silicon overlayer (Caraveo-Frescas et al., Applied Physics Letters, 2012). No measured shift was compared for P.", "limits": "There is no silicon channel, gate metal or fixed charge, and the layer was put at the interface by hand. The potentials have no explicit long-range electrostatics. PET-MAD's energies favour large dipoles more than r²SCAN's do, so it probably exaggerates differences between layers. The slab's free faces can set its gap. The melt's height is fixed by an assumed volume for each oxide, which the added thickness mostly repeats.", "note": "This is one small glass. Its step scatters from glass to glass by 0.6 to 1.2 V, depending on the layer, so only the mean of many is a prediction. A state's shares are of its weight inside VASP's PAW spheres, and another division would give other shares.", "zero_of_the_shifts": "The blank only adds HfO₂ to HfO₂, which should shift nothing, yet its vacuum step lies 0.26 ± 0.05 V from that of the stack with no layer, for an unknown cause. So the zero of these shifts is unsure by about that much, and those from the blank were mostly more negative than the measured ones.", "threshold_shift_of_all_cells_V": {"mean": -0.364, "standard_error": 0.089, "cells": 127, "mean_from_the_stack_with_no_layer": -0.092}, "r2SCAN": {"vacuum_step_hafnia_less_silica_eV": 0.737, "slab_gap_eV": 3.039, "highest_filled_state_shares": {"O": 0.94, "Si": 0.0, "Hf": 0.06, "P": 0.0, "Gd": 0.0}, "lowest_empty_state_shares": {"O": 0.6, "Si": 0.39, "Hf": 0.0, "P": 0.0, "Gd": 0.01}, "threshold_shift_V": -2.345, "largest_force_left_eV_per_angstrom": 0.107, "dopants": {"Gd": {"effective_coordination_number": 4.61, "oxygen_bond_angstrom": 2.248, "share_of_its_oxygens_on_Si": 0.29, "share_of_its_oxygens_on_Hf": 0.65}, "P": {"effective_coordination_number": 3.93, "oxygen_bond_angstrom": 1.532, "share_of_its_oxygens_on_Si": 0.19, "share_of_its_oxygens_on_Hf": 0.69}}, "Si_O_Si_bridges": 43, "oxygens_on_one_Si": 9, "O_O_bonds": 0}, "structure_from_the_learned_potentials": {"cell_angstrom": [10.5, 10.5, 30.0], "elements": "O O O Si O Si O Si O O O Si Si O Si O Si O O Si O O O Si Si O O O Si Si O Si O Si O Si O Si O Si O O Si O Si O O O O Si O O O O O O O O O O Si O Si O Si O O O O O Si O Hf Hf O Hf O O O O O O Hf O Hf Hf O Hf O Hf O O O O O Hf Hf Hf O O Hf O Hf O O O O Hf Hf O O O Hf O O O Hf O O Hf O O O Hf O O O O O O Hf O Hf O O O Hf O O Hf O O Hf O O O P O O O O P O Gd O O P Gd O O O O O O Gd O Gd P", "tags": "111010011010001111101001000000111001010101100100101101010011110010001110222112122122121111221112111212121121212122121122212221212111212212121221111111111111111111111111", "positions_angstrom": [[2.5, 5.91, 10.113], [4.412, 2.138, 12.212], [4.612, 0.118, 9.971], [3.048, 6.274, 8.628], [5.925, 6.176, 10.216], [3.704, 4.766, 6.162], [3.866, 1.414, 7.673], [4.609, 7.76, 13.143], [0.696, 8.48, 12.636], [5.513, 8.206, 5.548], [6.684, 4.6, 12.19], [8.765, 9.824, 6.481], [5.03, 0.634, 8.49], [2.208, 0.648, 5.724], [0.659, 7.136, 13.489], [5.08, 8.991, 12.208], [5.679, 7.367, 9.165], [6.75, 0.271, 11.538], [8.502, 1.518, 10.013], [8.962, 6.721, 6.672], [3.397, 7.146, 12.312], [8.94, 5.704, 7.951], [10.147, 10.12, 5.636], [2.607, 5.862, 11.738], [7.987, 1.631, 8.467], [7.657, 6.452, 5.701], [0.04, 3.918, 9.109], [5.44, 9.821, 7.598], [5.764, 9.775, 5.991], [8.961, 4.293, 8.748], [1.206, 0.603, 12.53], [5.652, 9.75, 10.922], [0.789, 1.527, 9.263], [3.611, 1.467, 6.073], [2.461, 5.691, 5.56], [6.385, 5.184, 13.669], [8.666, 0.412, 7.67], [8.275, 0.869, 11.495], [1.766, 6.825, 7.806], [0.967, 10.499, 9.145], [6.324, 6.992, 7.745], [7.856, 4.389, 9.931], [3.88, 3.258, 11.222], [6.371, 1.542, 8.54], [6.106, 6.777, 6.14], [8.29, 1.829, 12.794], [8.414, 3.063, 7.818], [5.112, 5.533, 5.737], [1.009, 9.526, 10.354], [1.471, 6.856, 6.197], [6.304, 8.673, 9.896], [9.367, 10.179, 11.656], [4.819, 0.511, 5.396], [3.448, 4.554, 12.136], [8.879, 8.308, 7.077], [5.167, 3.7, 10.25], [3.632, 4.993, 7.783], [3.628, 3.132, 5.75], [1.176, 5.937, 12.5], [0.276, 3.026, 11.598], [0.454, 9.867, 11.923], [7.871, 5.217, 14.419], [1.202, 9.896, 6.143], [1.726, 8.403, 5.663], [6.409, 4.684, 10.604], [1.096, 9.805, 7.747], [4.09, 7.516, 8.826], [7.354, 10.024, 5.664], [10.136, 0.217, 14.789], [2.565, 3.036, 10.228], [0.922, 2.978, 10.163], [10.402, 6.494, 5.93], [4.104, 9.417, 24.17], [9.361, 9.412, 24.182], [5.251, 0.664, 24.604], [2.938, 0.703, 17.907], [2.949, 6.616, 17.815], [0.325, 2.412, 22.785], [3.399, 2.125, 19.572], [5.577, 5.916, 22.785], [5.247, 4.167, 24.599], [6.782, 3.838, 20.793], [4.1, 5.914, 24.169], [8.107, 2.412, 22.599], [9.964, 2.883, 17.521], [1.442, 0.664, 23.067], [5.017, 0.755, 18.253], [1.458, 6.173, 16.572], [4.982, 0.159, 14.502], [6.64, 5.89, 20.302], [0.328, 9.414, 22.787], [8.102, 5.916, 22.598], [4.821, 6.229, 19.787], [5.749, 5.759, 16.311], [8.434, 7.041, 16.006], [1.437, 7.663, 23.064], [6.457, 3.941, 16.572], [6.808, 0.445, 17.234], [6.877, 7.76, 20.994], [2.811, 0.669, 24.543], [1.501, 2.446, 20.145], [0.004, 7.658, 24.597], [5.431, 2.31, 19.57], [5.247, 7.664, 24.601], [1.507, 7.742, 20.92], [1.658, 4.286, 20.85], [8.065, 0.664, 24.561], [8.949, 7.701, 17.907], [4.102, 2.414, 24.172], [6.719, 0.756, 20.93], [2.85, 5.911, 22.58], [8.382, 3.914, 17.08], [1.438, 4.162, 23.065], [2.856, 9.425, 22.582], [9.351, 0.396, 20.49], [5.582, 9.417, 22.79], [8.392, 2.123, 20.512], [10.162, 5.25, 15.469], [2.808, 4.165, 24.538], [9.359, 2.41, 24.182], [0.322, 5.911, 22.782], [9.508, 8.442, 19.776], [8.062, 7.665, 24.555], [6.692, 4.165, 23.081], [0.004, 4.161, 24.6], [7.353, 1.83, 18.774], [2.855, 2.412, 22.581], [5.467, 3.733, 18.288], [2.808, 7.666, 24.533], [1.382, 0.683, 21.012], [7.842, 9.48, 20.427], [3.089, 2.411, 16.579], [9.356, 5.91, 24.181], [0.081, 6.641, 17.918], [8.061, 4.163, 24.555], [8.111, 9.422, 22.599], [0.765, 9.426, 20.212], [0.008, 0.661, 24.602], [2.12, 9.645, 18.83], [6.697, 0.665, 23.084], [7.406, 9.329, 18.463], [5.581, 2.414, 22.791], [6.692, 7.665, 23.082], [7.39, 6.482, 18.618], [7.873, 9.986, 15.697], [4.079, 8.348, 14.584], [2.008, 3.405, 16.236], [2.458, 4.613, 15.443], [0.748, 2.681, 15.634], [9.955, 9.24, 16.88], [1.136, 1.628, 18.304], [9.021, 6.104, 14.978], [9.917, 3.045, 19.572], [0.017, 2.05, 13.505], [1.297, 4.105, 17.499], [3.141, 10.094, 16.159], [9.343, 10.335, 15.999], [5.122, 7.114, 17.646], [5.738, 6.657, 13.49], [6.441, 1.962, 15.961], [9.531, 6.901, 13.732], [9.123, 1.098, 16.952], [1.402, 7.261, 14.899], [5.417, 9.201, 16.524], [2.625, 6.102, 20.117], [5.737, 3.942, 14.457], [5.999, 1.866, 13.654], [4.401, 9.637, 15.431]]}, "structure_after_r2SCAN": {"cell_angstrom": [10.5, 10.5, 30.0], "elements": "O O O Si O Si O Si O O O Si Si O Si O Si O O Si O O O Si Si O O O Si Si O Si O Si O Si O Si O Si O O Si O Si O O O O Si O O O O O O O O O O Si O Si O Si O O O O O Si O Hf Hf O Hf O O O O O O Hf O Hf Hf O Hf O Hf O O O O O Hf Hf Hf O O Hf O Hf O O O O Hf Hf O O O Hf O O O Hf O O Hf O O O Hf O O O O O O Hf O Hf O O O Hf O O Hf O O Hf O O O P O O O O P O Gd O O P Gd O O O O O O Gd O Gd P", "tags": "111010011010001111101001000000111001010101100100101101010011110010001110222112122122121111221112111212121121212122121122212221212111212212121221111111111111111111111111", "positions_angstrom": [[2.47, 5.888, 10.086], [4.403, 2.123, 12.111], [4.586, 0.102, 9.952], [3.048, 6.274, 8.628], [5.928, 6.187, 10.207], [3.704, 4.766, 6.162], [3.866, 1.414, 7.673], [4.539, 7.763, 13.1], [0.685, 8.478, 12.594], [5.513, 8.206, 5.548], [6.606, 4.575, 12.163], [8.765, 9.824, 6.481], [5.03, 0.634, 8.49], [2.208, 0.648, 5.724], [0.6, 7.135, 13.44], [5.046, 8.978, 12.167], [5.68, 7.373, 9.164], [6.736, 0.26, 11.499], [8.504, 1.52, 10.003], [8.962, 6.721, 6.672], [3.348, 7.143, 12.245], [8.94, 5.704, 7.951], [10.147, 10.12, 5.636], [2.56, 5.847, 11.713], [7.987, 1.631, 8.467], [7.657, 6.452, 5.701], [0.04, 3.918, 9.109], [5.44, 9.821, 7.598], [5.764, 9.775, 5.991], [8.961, 4.293, 8.748], [1.173, 0.622, 12.5], [5.631, 9.746, 10.904], [0.784, 1.528, 9.237], [3.611, 1.467, 6.073], [2.461, 5.691, 5.56], [6.306, 5.188, 13.64], [8.666, 0.412, 7.67], [8.258, 0.853, 11.472], [1.766, 6.825, 7.806], [0.976, 10.504, 9.142], [6.324, 6.992, 7.745], [7.841, 4.394, 9.915], [3.866, 3.261, 11.158], [6.371, 1.542, 8.54], [6.106, 6.777, 6.14], [8.266, 1.843, 12.741], [8.414, 3.063, 7.818], [5.112, 5.533, 5.737], [1.005, 9.534, 10.346], [1.471, 6.856, 6.197], [6.307, 8.685, 9.872], [9.345, 10.161, 11.621], [4.819, 0.511, 5.396], [3.411, 4.539, 12.087], [8.879, 8.308, 7.077], [5.139, 3.726, 10.179], [3.632, 4.993, 7.783], [3.628, 3.132, 5.75], [1.126, 5.925, 12.463], [0.28, 3.044, 11.558], [0.434, 9.871, 11.911], [7.819, 5.246, 14.3], [1.202, 9.896, 6.143], [1.726, 8.403, 5.663], [6.389, 4.684, 10.579], [1.096, 9.805, 7.747], [4.09, 7.516, 8.826], [7.354, 10.024, 5.664], [9.984, 0.209, 14.677], [2.563, 3.028, 10.162], [0.928, 2.974, 10.132], [10.402, 6.494, 5.93], [3.947, 9.466, 23.997], [9.204, 9.461, 24.01], [5.093, 0.713, 24.431], [2.771, 0.713, 17.815], [2.878, 6.644, 17.667], [0.167, 2.461, 22.613], [3.216, 2.116, 19.451], [5.419, 5.965, 22.612], [5.09, 4.216, 24.427], [6.653, 3.879, 20.656], [3.943, 5.962, 23.997], [7.949, 2.461, 22.426], [9.821, 2.884, 17.41], [1.284, 0.713, 22.895], [4.848, 0.738, 18.171], [1.364, 6.183, 16.507], [4.736, 0.201, 14.356], [6.536, 5.931, 20.207], [0.17, 9.462, 22.614], [7.945, 5.964, 22.426], [4.731, 6.262, 19.658], [5.687, 5.754, 16.225], [8.327, 7.064, 15.906], [1.279, 7.712, 22.891], [6.293, 3.918, 16.535], [6.642, 0.446, 17.156], [6.721, 7.821, 20.842], [2.653, 0.718, 24.37], [1.326, 2.487, 20.014], [-0.154, 7.707, 24.425], [5.238, 2.27, 19.486], [5.089, 7.713, 24.428], [1.335, 7.789, 20.776], [1.497, 4.316, 20.71], [7.908, 0.713, 24.388], [8.838, 7.704, 17.816], [3.944, 2.462, 23.999], [6.544, 0.799, 20.774], [2.692, 5.959, 22.408], [8.23, 3.89, 16.962], [1.281, 4.211, 22.892], [2.698, 9.474, 22.41], [9.165, 0.46, 20.341], [5.424, 9.466, 22.618], [8.21, 2.186, 20.359], [10.063, 5.274, 15.404], [2.65, 4.214, 24.366], [9.201, 2.458, 24.009], [0.164, 5.96, 22.609], [9.351, 8.5, 19.649], [7.904, 7.713, 24.383], [6.535, 4.213, 22.908], [-0.154, 4.21, 24.427], [7.17, 1.852, 18.637], [2.697, 2.46, 22.409], [5.269, 3.7, 18.21], [2.65, 7.715, 24.36], [1.212, 0.728, 20.86], [7.689, 9.528, 20.284], [2.949, 2.416, 16.502], [9.199, 5.959, 24.008], [-0.011, 6.688, 17.827], [7.903, 4.212, 24.382], [7.953, 9.47, 22.427], [0.6, 9.475, 20.101], [-0.149, 0.71, 24.43], [1.954, 9.663, 18.715], [6.539, 0.714, 22.912], [7.234, 9.312, 18.324], [5.424, 2.463, 22.619], [6.534, 7.714, 22.909], [7.32, 6.483, 18.528], [7.693, 10.051, 15.545], [3.967, 8.359, 14.514], [1.881, 3.423, 16.193], [2.334, 4.608, 15.379], [0.613, 2.711, 15.602], [9.75, 9.255, 16.757], [0.968, 1.641, 18.184], [8.935, 6.131, 14.898], [9.752, 3.075, 19.441], [-0.034, 2.097, 13.489], [1.183, 4.132, 17.449], [2.965, 10.108, 16.057], [9.162, 10.353, 15.876], [5.07, 7.183, 17.543], [5.661, 6.657, 13.438], [6.256, 1.956, 15.897], [9.471, 6.928, 13.663], [8.968, 1.116, 16.824], [1.335, 7.268, 14.85], [5.273, 9.291, 16.392], [2.497, 6.143, 19.983], [5.656, 3.941, 14.416], [5.967, 1.842, 13.615], [4.226, 9.687, 15.324]]}, "run_times": ["melt and quench of 2 cells with the learned potential PET-MAD, 64 runs (168 atoms): 2,026 to 5,715 s each on 4 vCPUs (AMD EPYC, Intel Xeon).", "r²SCAN relaxation in VASP, 127 runs (168 atoms): 1,042 to 12,945 s each on 16 vCPUs (AMD EPYC, Intel Xeon).", "HSE06 single point in VASP, 4 runs (168 atoms): 2,112 to 3,821 s each on 16 vCPUs (AMD EPYC)."]}